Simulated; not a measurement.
{"step": "Al(EtCp)(CH3)2* → Al(CH3)2* + (EtCp)*", "abbreviations": {"EtCp": "ethylcyclopentadienyl, C7H9"}, "face": "NiAl(100)", "about": "Part of a network of reactions for the thermal atomic layer deposition of NiAl on itself. The slab was cut from the crystal at rev-vdW-DF2's lattice (a = 2.881 Å), and is 8.6 Å thick, with its lowest 57% of atoms held and Al outermost. In rev-vdW-DF2 its surface energy is 26% above that of the lowest face that was tried, (110), at chemical potentials midway between those of the film's equilibria with its two neighbouring solids. In rev-vdW-DF2's tests of this slab with Cl, CO and an adatom, a finer k-mesh than the energies' moved an energy of adsorption by up to 0.02 eV (1.4%), a wider cell (where the site was the same) by 0.007 eV (0.4%), and more held layers by 0.03 eV (1.9%), where the percentages are of those energies' mean size.", "method": "Plane-wave PAW DFT in our DFT code. rev-vdW-DF2 made the structures and vibrations, from starts that learned potentials proposed, and r²SCAN+rVV10, optB88-vdW and RPBE are single points on those structures. optB88-vdW is close kin to rev-vdW-DF2, so their agreement shows little, and RPBE has no dispersion, so it binds large fragments too weakly. A star marks what is adsorbed. Each fragment is alone in its cell on a clean face, where a film that grows is crowded and rough. Energies are electronic, with no zero-point energy unless they say so. The slab is Al72Ni54, with its lowest 72 atoms held, in a cell of 1.49 nm² by 27.5 Å, with a dipole correction. Its k-mesh is 2×2 shifted for structures and 3×3 shifted for energies, which are extrapolated from a Gaussian smearing of 0.2 eV. Each energy had a search for lower electronic states. rev-vdW-DF2's also tested for a magnet, and the other methods have spin only where it found one. Wavenumbers are with the slab held still, so by the reduced mass the stretch of a bond to one of its atoms is too low, by up to about half where that atom is much the lighter. Reactants and products are each at their lowest found, and apart, from runs that aren't among those timed here. Free molecules and solids were relaxed in rev-vdW-DF2 too, in cells and meshes of their own, and each method has one cutoff for them and the slab. Atoms count as bonded within 1.22 times the sum of their covalent radii plus 0.1 Å, and hollows of different stacking aren't told apart.", "search": "The learned potential PET-MAD began 32 scans, and refined the lowest, which it also tried at 24 other places. Another learned potential climbed from 32 copies of the lowest tops. A second search began from a low pose of Al(EtCp)(CH3)2* that DFT had relaxed. DFT tried 6 of the lowest paths, and a lower one may exist. Moves between sites and conformers are taken to be faster than the step. One calculator jumped between all these structures, which is the likely cause of any warning on its trajectory's energy.", "known_errors": ["Against 15 barriers of small molecules on Ru, Rh, Ir and NiAl, derived from measurements (three are those of functionals that match molecular beams, one of them RPBE), the mean absolute error was 0.41 eV (46% of the mean size) in rev-vdW-DF2, 0.50 (55%) in r²SCAN+rVV10, 0.35 (39%) in optB88-vdW and 0.16 (18%) in RPBE. On average rev-vdW-DF2 put the 7 from the gas 0.56 eV (77%) too low, the 5 splittings on the surface 0.29 eV (31%) too low and the 3 recombinations 0.28 eV (22%) too high. In rev-vdW-DF2, 29 differences between them of over 0.2 eV (0.87 on average) were 58% off, and 86% had the right sign. So rev-vdW-DF2 missed our pass mark (0.2 eV and 25%, with differences under 50% off and 85% right in sign). RPBE met it. Trends between faces are barely tested. No measured case had a halogen, a precursor or a large ligand, or was on Mo or a silicide.", "In all 26 whole reactions that were checked against tabulated enthalpies (of metal halides, carbonyls and RuO₄), all four methods put the way from the gaseous precursor to the film too far uphill, by a mean 1.6 to 1.9 eV a molecule (47% to 57% of the mean size). Their spread doesn't show this error, and how it's shared among the steps is unknown.", "A random 162 steps were searched again on PET-MAD alone, about three times as hard and from another seed. In rev-vdW-DF2 its top was over 0.1 eV lower (about 14% of a typical barrier) in 24, and that much higher in 11. Only 10 of the lower ones were converged saddles that lead to the products, and those were at most 0.5 eV lower.", "As a test of the program alone, VASP made r²SCAN+rVV10 single points on the same structures for 1099 steps of smaller fragments without spin. Its barriers differed from our DFT code's by a mean 0.004 eV (0.6% of their mean size), and by at most 0.03."], "outcome": "On the lowest proposed path DFT found no saddle, and its start relaxed straight to the products. The top is no stationary point: DFT relaxed it with its reacting coordinates held where PET-MAD's path was highest, and with springs on any other bond within the adsorbate that was about to part.", "top_above_the_reactants_eV": {"r²SCAN+rVV10": 0.09, "optB88-vdW": 0.16, "RPBE": -0.03}, "top_above_the_free_molecule_eV": {"r²SCAN+rVV10": -2.89, "optB88-vdW": -2.78, "RPBE": -1.04, "signs": "agree"}, "reaction_energy_eV": {"rev-vdW-DF2": -0.64, "r²SCAN+rVV10": -0.74, "optB88-vdW": -0.57, "RPBE": -0.92, "range": "0.35 eV, 49% of their mean size (0.17 eV without RPBE)", "signs": "agree"}, "rates": {"about": "By transition-state theory, at kT/h over the highest in free energy of the top and the two sides, with no tunnelling, diffusion or count of equivalent paths. Where two fragments meet, a constant is per site, and is to be multiplied by both coverages. The adsorbate's atoms vibrate harmonically on a rigid slab, with imaginary modes and those under 50 cm⁻¹ raised to that, which understates the entropy of what is loosely bound.", "°C": [200, 300, 400], "forward": {"rev-vdW-DF2_zero_point_change_to_the_top_eV": 0.01, "rev-vdW-DF2_prefactor_over_the_top_at_300_°C_per_s": "9.5e+13", "log10_rate_constant_per_s": {"rev-vdW-DF2": [12.2, 12.5, 12.8], "r²SCAN+rVV10": [12.8, 13.1, 13.1], "optB88-vdW": [12.1, 12.5, 12.7], "RPBE": [13.0, 13.1, 13.1], "range": [0.9, 0.6, 0.4], "range_without_RPBE": [0.7, 0.6, 0.4]}}, "backward": {"rev-vdW-DF2_zero_point_change_to_the_top_eV": 0.0, "rev-vdW-DF2_prefactor_over_the_top_at_300_°C_per_s": "7.2e+12", "log10_rate_constant_per_s": {"rev-vdW-DF2": [4.4, 5.9, 7.0], "r²SCAN+rVV10": [4.1, 5.6, 6.6], "optB88-vdW": [5.0, 6.4, 7.4], "RPBE": [2.3, 4.0, 5.2], "range": [2.4, 2.2], "range_without_RPBE": [0.9, 0.8, 0.8]}}, "from_the_gas": {"about": "Of an ideal gas that is trapped at every collision, and then either leaves or takes this step, on 15 sites a nm².", "collisions_per_site_and_s_at_10_Pa": [6600.0, 6000.0, 5500.0], "log10_chance_per_collision": {"rev-vdW-DF2": [0.0, 0.0, 0.0], "r²SCAN+rVV10": [0.0, 0.0, 0.0], "optB88-vdW": [0.0, 0.0, 0.0], "RPBE": [0.0, 0.0, -0.2], "range": [0.0, 0.0, 0.2], "range_without_RPBE": [0.0, 0.0, 0.0]}}}, "in_rev-vdW-DF2": {"apart": {"Al(EtCp)(CH3)2*": "Al to 2 Al; C to 1 Al (×5)", "Al(CH3)2*": "Al to 4 Al; C to 1 Al", "(EtCp)*": "C to 1 Al (×4)"}, "along_the_path": {"top": {"eV_against_the_top_on_the_structures_mesh": 0.0, "parting_Al1–C22_Å": 2.59, "bonded": "Al to 2 Al; C to 1 Al (×4)"}, "after": {"eV_against_the_top_on_the_structures_mesh": -0.06, "parting_Al1–C22_Å": 3.48, "bonded": "Al to 1 Al; C to 1 Al (×4)"}}, "at_the_top": {"bonds_to_the_slab_Å": {"Al1–Al(s)": [2.63, 3.0], "C18–Al(s)": [2.17], "C20–Al(s)": [2.03], "C22–Al(s)": [2.1], "C24–Al(s)": [2.17]}, "own_bonds_Å": {"Al1–C2": 1.98, "Al1–C6": 1.99, "C10–C14": 1.52, "C14–C17": 1.5, "C17–C18": 1.42, "C18–C20": 1.54, "C20–C22": 1.57, "C17–C24": 1.43, "C22–C24": 1.55}, "bader_charge_e": "not given, as its basins were doubtful", "work_function_eV": {"clean": 4.24, "with_it": 3.92}, "largest_move_of_a_slab_atom_Å": 0.1, "wavenumbers_cm-1": "13 47 59 73 77 96 105 116 119 126 143 154 188 217 222 226 284 321 408 442 517 542 555 565 585 589 630 642 669 682 737 760 808 852 892 903 967 970 989 1038 1048 1078 1125 1162 1163 1170 1173 1221 1234 1291 1353 1365 1380 1385 1386 1390 1398 1404 1438 1444 2791 2801 2902 2914 2921 2940 2946 2963 2983 2985 2991 2992 3023 3034 3043", "structure_Å": "Al1 0.00 0.00 2.49; C2 0.72 -1.40 3.69; H3 1.33 -2.16 3.17; H4 -0.13 -1.94 4.13; H5 1.32 -1.00 4.52; C6 -0.80 1.60 3.36; H7 -0.32 1.80 4.32; H8 -1.88 1.44 3.56; H9 -0.73 2.52 2.76; C10 4.78 4.43 3.51; H11 3.96 4.32 4.23; H12 4.39 4.99 2.65; H13 5.56 5.04 3.98; C14 5.34 3.07 3.09; H15 6.22 3.22 2.42; H16 5.77 2.54 3.96; C17 4.39 2.13 2.43; C18 4.72 0.80 2.07; H19 5.57 0.32 2.57; C20 3.42 0.00 1.86; H21 3.30 -0.75 2.67; C22 2.29 1.08 1.94; H23 1.80 0.98 2.93; C24 3.04 2.43 2.06; H25 2.53 3.27 2.55; Al(s) 1.35 1.11 0.06; Al(s) -0.66 -0.87 0.10; Al(s) 5.43 1.11 0.04; Al(s) 3.39 -0.90 0.03; Al(s) 3.36 3.17 0.04"}}, "notes": ["Whatever has over nine atoms other than H is in a wider cell than the rest. Each energy is taken against its own cell's clean slab.", "Another path has a saddle in rev-vdW-DF2, at +0.43 eV from this top.", "No barrier was sought between the gas and its adsorbed state."], "doubts": ["Some of these results are doubtful; see the notes after them."], "notes_on_the_results": {"doubts": ["Al(EtCp)(CH3)2* has a ring that lies on the slab, and holds its Al by only one carbon, so it's well on the way to splitting."]}, "run_times": ["a search for a fragment's poses with the learned potential PET-MAD (151 atoms): 2,001 s on 16 vCPUs (Intel Xeon).", "a search for a step's saddles with the learned potential PET-MAD, 2 runs (151 atoms): 1,590 to 2,014 s each on 16 vCPUs (AMD EPYC).", "rev-vdW-DF2 search for a saddle and its ends in our DFT code, with the learned potential PET-MAD choosing the steps, 3 runs (151 atoms): 636 to 2,491 s each on 16 vCPUs (AMD EPYC).", "rev-vdW-DF2 relaxation of a slab in our DFT code (126 atoms): 69 s on 16 vCPUs (Intel Xeon).", "rev-vdW-DF2 single point on a slab in our DFT code, with a search for lower electronic states, 3 runs (126 to 151 atoms): 41 to 1,210 s each on 16 vCPUs (AMD EPYC, Intel Xeon).", "r²SCAN+rVV10 single point on a slab in our DFT code, with a search for lower electronic states, 2 runs (126 to 151 atoms): 311 to 370 s each on 16 vCPUs (Intel Xeon).", "optB88-vdW single point on a slab in our DFT code, with a search for lower electronic states, 2 runs (126 to 151 atoms): 198 to 259 s each on 16 vCPUs (Intel Xeon).", "RPBE single point on a slab in our DFT code, with a search for lower electronic states, 2 runs (126 to 151 atoms): 196 to 208 s each on 16 vCPUs (Intel Xeon).", "searches for saddles and their ends with a learned potential, and not DFT (151 atoms): 25 s on one shared H100.", "rev-vdW-DF2 force constants of an adsorbate by finite differences in our DFT code, 5 runs (151 atoms): 692 to 2,572 s each on 16 vCPUs (AMD EPYC, Intel Xeon)."]}